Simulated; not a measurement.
{"molecule": "RuI(CO)2", "what": "How dicarbonyliodoruthenium ionises, takes up an electron and breaks into ions, in the gas", "formula": "C2IO2Ru", "ligands": {"CO": "carbonyl"}, "about": "Each species is calculated as one molecule in vacuum, in its lowest form found. Molecules are chosen to fill series, and some have never been made.", "series": ["The ions of MI(CO)2, in the gas", "The ions of Ru(CO)2X, in the gas", "The ions of RuIₙ(CO)2, in the gas", "The ions of RuI(CO)ₙ, in the gas", "Ions by the loss of I from MI(CO)2, in the gas", "Ions by the loss of X from Ru(CO)2X, in the gas", "Ions by the loss of I from RuI(CO)ₙ, in the gas", "Ions by the loss of CO from MI(CO)2, in the gas", "Ions by the loss of CO from Ru(CO)2X, in the gas", "Ions by the loss of CO from RuIₙ(CO)2, in the gas", "Ions by the loss of CO from RuI(CO)ₙ, in the gas"], "method": {"program": "PySCF 2.15.1, with density fitting. Our own code converges most of its orbitals, by direct minimisation, moves the atoms, and does some of its sums in a faster order.", "structures": "Relaxed in ωB97X-D3(BJ) and def2-TZVP (def2-SVP on C and H past 12 atoms), with core potentials beyond Kr, and with diffuse s and p functions for an anion. Differences of its forces gave the harmonic vibrations. Hirshfeld's charges and spins rest on spherical, spin-restricted Hartree–Fock atoms in their ground configurations, with fractional fillings.", "search": "A neutral's shapes, conformers and spins were searched with the learned potential OrbMol-v2, and then with DFT. Each ion was relaxed in its likely spins, first in def2-SVP, from the neutral's structure, from forms that the potential proposed and, with up to 8 atoms, from stretched and bent ones. It's the lowest form that any start reached, even if its bonds changed. Other isomers weren't searched for, and may lie lower.", "energies": "Differences of single points on those structures, with all electrons and scalar relativity (X2C), in x2c-TZVPPall with diffuse s, p and d functions (on H, x2c-TZVPall with a diffuse s). Each electronic state is the lowest found in ωB97X-D3(BJ), and the other methods start from it. Open shells are unrestricted, and so is a singlet where that was found to lower it. The main method is ωB97M-V, whose VV10 term is added after convergence, and B2GP-PLYP is a double hybrid. Each species has the spin that is lowest in ωB97M-V, unless all three other functionals put another lower. PBE0, and r²SCAN more so, tend to spread a hole or an extra electron too widely, which makes such ions too stable. An anion counts only if it holds its electron, in ωB97M-V and at its own structure, since the energy of one that doesn't depends on the basis.", "CCSD(T)": "On BHandHLYP's determinant of the same state, in x2c-QZVPPall with diffuse s to f functions (on H, x2c-TZVPPall with diffuse s and p). The empty orbitals are cut to the natural ones with fillings over about 10⁻⁴, and MP2 adds the rest. The valence is correlated, with the outer core of groups 1 to 12 and the filled d shell of groups 13 and 14. It isn't extrapolated to a complete basis.", "shared_terms": "Every method's value includes the same spin–orbit shift, from two-component X2C with Boettger's screening, in a split-valence basis, with 30% exact and 70% non-collinear Slater exchange, whose spin part is scaled where a transition metal's spin would otherwise change. In tests that scaling itself lowered a state by up to 0.14 eV (2% of an ionisation energy), and which states had it isn't recorded. The shift can also miss much of a degenerate level's lowering, which matters most in small radicals of heavy metals. Adiabatic values and thresholds are for 0 K, with the same unscaled zero-point energies. Vertical ones have none. An affinity is positive where the anion lies below the neutral.", "neutrals_whose_search_was_refined_in_PBE0-D3(BJ)_in_dft": ["RuI(CO)2", "Ru(CO)2", "CO"]}, "checks_against_measurements": ["On 24 measured vertical ionisation energies of transition metals' compounds (d⁰ and d¹⁰ halides and oxides, metallocenes and two carbonyls), ωB97M-V is off by a mean of 0.22 eV (2.3%), which passes the limit of 5% that was set beforehand, as do its trends. It had no case like this one, so this counts as unchecked.", "On 23 measured adiabatic ionisation energies of transition metals' compounds (small oxides, carbonyls, Cp compounds and three monofluorides), ωB97M-V is off by a mean of 0.22 eV (2.9%), which passes the limit of 5% that was set beforehand, as do its trends. It had no case like this one, so this counts as unchecked.", "On 36 measured adiabatic electron affinities of transition metals' compounds (mostly oxides and carbonyls, with only two halides), ωB97M-V is off by a mean of 0.20 eV (9.8%), which passes the limit of 12% that was set beforehand, as do its trends. It had no case like this one, so this counts as unchecked.", "On 14 measured vertical detachment energies (two thirds of them of metal halides' closed-shell anions), ωB97M-V is off by a mean of 0.13 eV (2.7%), but that is too few to judge. It gave no value for 1 more. Its mean signed error is -2.0%, and its largest is 0.22 eV. Its differences between related molecules are 17% off, and 5 of the 5 that are clearly not zero have the right sign. The other methods' mean errors are PBE0-D3(BJ) 11.1% on 14, r²SCAN-D4 15.0% on 14, B2GP-PLYP-D3(BJ) 5.4% on 14, CCSD(T) 1.2% on 14.", "On 16 measured thresholds of dissociative ionisation (of halomethanes, three hydrides and three carbonyls), ωB97M-V is off by a mean of 0.25 eV (2.1%), which passes the limit of 3% that was set beforehand, as do its trends. It had no case like this one, so this counts as unchecked.", "Vertical affinities and the other thresholds have no check of their own."], "check_of_the_search": "120 of these molecules, of up to 25 atoms, were drawn at random and calculated again from other starts, with twice the search. Of 63 main-group ones, 59 kept their ionisation energies and adiabatic affinity within 0.05 eV (about 0.5% of an ionisation energy), and in 1 a value changed by over 0.2 eV or only one search found the ion. Of 57 with a transition metal, 54 kept their ionisation energies and adiabatic affinity within 0.05 eV (about 0.5% of an ionisation energy), and in none a value changed by over 0.2 eV or only one search found the ion.", "check_in_a_second_code": "Psi4 1.11 repeated ωB97M-V's single points for 56 small molecules drawn at random, from its own first guess and with no search for the electronic state. Of 99 adiabatic ionisation energies and affinities, 88 agree within 0.02 eV (about 0.2% of an ionisation energy, or 1% of an affinity), and 9 differ by over 0.1 eV. In 8 of those Psi4's total energies are the higher, as they would be if it stopped in a higher state. The median difference is 0.3 meV. ", "doubts": ["ωB97X-D3(BJ)'s bonds from iodine to heavy atoms are often 1 to 2% shorter than PBE0-D3(BJ)'s, and probably too short and stiff. We estimate that this lowers every method's vertical affinity and detachment energy by about 0.05 eV for each iodine, and by up to 0.3 eV (10 to 17%) in SnI4.", "Some of these results are doubtful; see the notes after them."], "ionisation": {"vertical_ionisation_energy": {"eV": {"ωB97M-V": 8.76, "PBE0-D3(BJ)": 8.76, "r²SCAN-D4": 8.74, "B2GP-PLYP-D3(BJ)": 8.85, "CCSD(T)": 8.81}, "agreement": "They agree on its sign, and span 0.11 eV (1% of ωB97M-V's).", "of_which_eV": {"spin–orbit": -0.14}}, "adiabatic_ionisation_energy": {"eV": {"ωB97M-V": 8.34, "PBE0-D3(BJ)": 8.41, "r²SCAN-D4": 8.41, "B2GP-PLYP-D3(BJ)": 8.32, "CCSD(T)": 8.3}, "agreement": "They agree on its sign, and span 0.11 eV (1% of ωB97M-V's).", "of_which_eV": {"zero-point": 0.02, "spin–orbit": -0.02}}, "the_ion's_relaxation_from_the_neutral's_structure_in_ωB97M-V_eV": -0.55, "the_orbital_that_is_emptied_in_ωB97M-V": {"percent_on": {"I 5p": 75, "Ru 4d": 16, "C 2p": 4}, "rms_radius_Å": 2.0, "without_that_electron_it_is_a": "triplet"}}, "attachment": {"vertical_electron_affinity": {"eV": {"ωB97M-V": 2.42, "PBE0-D3(BJ)": 2.43, "r²SCAN-D4": 2.48, "B2GP-PLYP-D3(BJ)": 2.89, "CCSD(T)": 2.72}, "agreement": "They agree on its sign, and span 0.47 eV (19% of ωB97M-V's).", "of_which_eV": {"spin–orbit": -0.02}}, "adiabatic_electron_affinity": {"eV": {"ωB97M-V": 2.6, "PBE0-D3(BJ)": 2.67, "r²SCAN-D4": 2.76, "B2GP-PLYP-D3(BJ)": 3.17, "CCSD(T)": 2.98}, "agreement": "They agree on its sign, and span 0.57 eV (22% of ωB97M-V's).", "of_which_eV": {"zero-point": 0.0, "spin–orbit": -0.02}}, "anion's_vertical_detachment_energy": {"eV": {"ωB97M-V": 2.84, "PBE0-D3(BJ)": 2.81, "r²SCAN-D4": 2.83, "B2GP-PLYP-D3(BJ)": 3.25, "CCSD(T)": 3.09}, "agreement": "They agree on its sign, and span 0.44 eV (15% of ωB97M-V's).", "of_which_eV": {"spin–orbit": -0.02}}, "the_ion's_relaxation_from_the_neutral's_structure_in_ωB97M-V_eV": -0.18, "the_extra_electron's_orbital_in_the_relaxed_anion_in_ωB97M-V": {"percent_on": {"Ru 4d": 79, "Ru 5s": 17}, "rms_radius_Å": 1.3, "without_that_electron_it_is_a": "doublet"}}, "breaking": {"a_threshold_is": "The least energy that an electron has to bring, for two parts at rest in their lowest forms. An ion can appear later than that, since no barrier or rate of breaking is calculated, and attachment happens only at the molecule's resonances, which aren't calculated either. A negative threshold means that the step gives out energy. To break a bond into neutrals or an ion pair, an electron usually has to excite the molecule first, which can take several eV more than the energy given. Only the breaks that are listed were calculated, and another, such as one within a ligand or the loss of H2 or HX, may need less.", "breaks": [{"parts": [{"species": "Ru(CO)2", "name": "dicarbonylruthenium", "spins": {"Ru(CO)2": "singlet", "Ru(CO)2⁺": "doublet", "Ru(CO)2⁻": "doublet"}, "in_ωB97M-V_eV": {"adiabatic ionisation energy": 7.21, "adiabatic electron affinity": 1.18}}, {"species": "I", "name": "iodine atom", "spins": {"I": "doublet", "I⁺": "triplet", "I⁻": "singlet"}, "in_ωB97M-V_eV": {"adiabatic ionisation energy": 10.32, "adiabatic electron affinity": 2.92}}], "thresholds": [{"bond dissociation energy at 0 K": "RuI(CO)2 → Ru(CO)2 + I", "eV": {"ωB97M-V": 2.81, "PBE0-D3(BJ)": 2.93, "r²SCAN-D4": 2.95, "B2GP-PLYP-D3(BJ)": 2.67, "CCSD(T)": 2.69}, "agreement": "They agree on its sign, and span 0.28 eV (10% of ωB97M-V's).", "of_which_eV": {"zero-point": -0.02, "spin–orbit": -0.27}}, {"dissociative ionisation": "e⁻ + RuI(CO)2 → Ru(CO)2⁺ + I + 2 e⁻", "eV": {"ωB97M-V": 10.02, "PBE0-D3(BJ)": 10.37, "r²SCAN-D4": 10.55, "B2GP-PLYP-D3(BJ)": 10.49, "CCSD(T)": 10.32}, "agreement": "They agree on its sign, and span 0.53 eV (5% of ωB97M-V's).", "of_which_eV": {"zero-point": -0.02, "spin–orbit": -0.28}, "dissociation_energy_of_RuI(CO)2⁺_into_these_in_ωB97M-V_eV": 1.68}, {"dissociative ionisation": "e⁻ + RuI(CO)2 → Ru(CO)2 + I⁺ + 2 e⁻", "eV": {"ωB97M-V": 13.13, "PBE0-D3(BJ)": 13.29, "r²SCAN-D4": 13.33, "B2GP-PLYP-D3(BJ)": 12.94, "CCSD(T)": 12.94}, "agreement": "They agree on its sign, and span 0.39 eV (3% of ωB97M-V's).", "of_which_eV": {"zero-point": -0.02, "spin–orbit": -0.48}, "dissociation_energy_of_RuI(CO)2⁺_into_these_in_ωB97M-V_eV": 4.79}, {"dissociative attachment": "e⁻ + RuI(CO)2 → Ru(CO)2⁻ + I", "eV": {"ωB97M-V": 1.63, "PBE0-D3(BJ)": 1.56, "r²SCAN-D4": 1.45, "B2GP-PLYP-D3(BJ)": 1.3, "CCSD(T)": 1.36}, "agreement": "They agree on its sign, and span 0.33 eV (20% of ωB97M-V's).", "of_which_eV": {"zero-point": -0.07, "spin–orbit": -0.29}, "dissociation_energy_of_RuI(CO)2⁻_into_these_in_ωB97M-V_eV": 4.24}, {"dissociative attachment": "e⁻ + RuI(CO)2 → Ru(CO)2 + I⁻", "eV": {"ωB97M-V": -0.11, "PBE0-D3(BJ)": -0.04, "r²SCAN-D4": -0.05, "B2GP-PLYP-D3(BJ)": -0.24, "CCSD(T)": -0.25}, "agreement": "They leave its sign open, as one is within 0.05 eV of zero, and span 0.21 eV (191% of ωB97M-V's).", "of_which_eV": {"zero-point": -0.02, "spin–orbit": 0.04}, "dissociation_energy_of_RuI(CO)2⁻_into_these_in_ωB97M-V_eV": 2.49}, {"ion pair": "e⁻ + RuI(CO)2 → Ru(CO)2⁺ + I⁻ + e⁻", "eV": {"ωB97M-V": 7.1, "PBE0-D3(BJ)": 7.4, "r²SCAN-D4": 7.54, "B2GP-PLYP-D3(BJ)": 7.58, "CCSD(T)": 7.38}, "agreement": "They agree on its sign, and span 0.48 eV (7% of ωB97M-V's).", "of_which_eV": {"zero-point": -0.02, "spin–orbit": 0.03}}]}, {"parts": [{"species": "RuI(CO)", "name": "carbonyliodoruthenium", "spins": {"RuI(CO)": "quartet", "RuI(CO)⁺": "triplet", "RuI(CO)⁻": "triplet"}, "in_ωB97M-V_eV": {"adiabatic ionisation energy": 8.1, "adiabatic electron affinity": 2.58}}, {"species": "CO", "name": "carbon monoxide", "spins": {"CO": "singlet", "CO⁺": "doublet"}, "in_ωB97M-V_eV": {"adiabatic ionisation energy": 14.21}, "notes": ["No form of CO⁻ was found that holds its electron and lies less than 1 eV above CO, in ωB97X-D3(BJ) and without zero-point energy."]}], "thresholds": [{"bond dissociation energy at 0 K": "RuI(CO)2 → RuI(CO) + CO", "eV": {"ωB97M-V": 1.95, "PBE0-D3(BJ)": 2.27, "r²SCAN-D4": 2.54, "B2GP-PLYP-D3(BJ)": 2.37, "CCSD(T)": 2.08}, "agreement": "They agree on its sign, and span 0.59 eV (30% of ωB97M-V's).", "of_which_eV": {"zero-point": -0.11, "spin–orbit": -0.01}}, {"dissociative ionisation": "e⁻ + RuI(CO)2 → RuI(CO)⁺ + CO + 2 e⁻", "eV": {"ωB97M-V": 10.06, "PBE0-D3(BJ)": 10.36, "r²SCAN-D4": 10.54, "B2GP-PLYP-D3(BJ)": 10.45, "CCSD(T)": 10.19}, "agreement": "They agree on its sign, and span 0.48 eV (5% of ωB97M-V's).", "of_which_eV": {"zero-point": -0.09, "spin–orbit": -0.06}, "dissociation_energy_of_RuI(CO)2⁺_into_these_in_ωB97M-V_eV": 1.72}, {"dissociative ionisation": "e⁻ + RuI(CO)2 → RuI(CO) + CO⁺ + 2 e⁻", "eV": {"ωB97M-V": 16.17, "PBE0-D3(BJ)": 16.24, "r²SCAN-D4": 16.37, "B2GP-PLYP-D3(BJ)": 16.39, "CCSD(T)": 16.08}, "agreement": "They agree on its sign, and span 0.31 eV (2% of ωB97M-V's).", "of_which_eV": {"zero-point": -0.11, "spin–orbit": -0.01}, "dissociation_energy_of_RuI(CO)2⁺_into_these_in_ωB97M-V_eV": 7.83}, {"dissociative attachment": "e⁻ + RuI(CO)2 → RuI(CO)⁻ + CO", "eV": {"ωB97M-V": -0.63, "PBE0-D3(BJ)": -0.33, "r²SCAN-D4": -0.18, "B2GP-PLYP-D3(BJ)": -0.47, "CCSD(T)": -0.58}, "agreement": "They agree on its sign, and span 0.45 eV (71% of ωB97M-V's).", "of_which_eV": {"zero-point": -0.11, "spin–orbit": -0.02}, "dissociation_energy_of_RuI(CO)2⁻_into_these_in_ωB97M-V_eV": 1.97}, {"ion pair": "e⁻ + RuI(CO)2 → RuI(CO)⁻ + CO⁺ + e⁻", "eV": {"ωB97M-V": 13.58, "PBE0-D3(BJ)": 13.65, "r²SCAN-D4": 13.65, "B2GP-PLYP-D3(BJ)": 13.56, "CCSD(T)": 13.42}, "agreement": "They agree on its sign, and span 0.23 eV (2% of ωB97M-V's).", "of_which_eV": {"zero-point": -0.11, "spin–orbit": -0.02}}]}], "notes": ["In ωB97M-V the lowest dissociative ionisation here is e⁻ + RuI(CO)2 → Ru(CO)2⁺ + I + 2 e⁻, at 10.02 eV. Another is lower in B2GP-PLYP-D3(BJ) and CCSD(T).", "In ωB97M-V the lowest dissociative attachment here is e⁻ + RuI(CO)2 → RuI(CO)⁻ + CO, at -0.63 eV. It's the lowest in the other methods too."]}, "structures": [{"species": "RuI(CO)2", "spin": "doublet", "⟨S²⟩_in_ωB97M-V": 0.75, "in_ωB97X-D3(BJ)": {"parts": [{"part": "Ru", "count": 1, "Hirshfeld_charge_e": 0.35, "Hirshfeld_spin": 0.99}, {"part": "I", "count": 1, "distances_Å": {"Ru–I": 2.566}, "Hirshfeld_charge_e": -0.27, "Hirshfeld_spin": 0.01}, {"part": "CO", "count": 1, "distances_Å": {"Ru–C": 1.886}, "Hirshfeld_charge_e": -0.05, "Hirshfeld_spin": 0.0}, {"part": "CO", "count": 1, "distances_Å": {"Ru–C": 1.824}, "Hirshfeld_charge_e": -0.03, "Hirshfeld_spin": 0.0}], "angles_degrees": {"C–Ru–C": [88], "C–Ru–I": [107, 165]}, "zero_point_energy_eV": 0.474, "harmonic_wavenumbers_cm⁻¹": "40 55 98 223 412 427 448 480 531 653 2107 2173", "atoms_Å": "Ru 0.000 0.000 0.000; I 0.119 0.689 -2.469; C -0.552 -0.351 1.768; O -0.886 -0.563 2.836; C 1.645 -0.639 0.461; O 2.680 -1.034 0.727"}}, {"species": "RuI(CO)2⁺", "spin": "singlet", "spins_relaxed": ["singlet", "triplet", "quintet"], "electronic_energies_of_other_low_spins_over_this_one_eV": {"triplet": {"ωB97M-V": 0.35, "PBE0-D3(BJ)": 0.35, "r²SCAN-D4": 0.41, "B2GP-PLYP-D3(BJ)": 0.5}}, "starts_relaxed": {"by the learned potential": 38, "by DFT": 15}, "in_ωB97X-D3(BJ)": {"parts": [{"part": "Ru", "count": 1, "Hirshfeld_charge_e": 0.59}, {"part": "I", "count": 1, "distances_Å": {"Ru–I": 2.468}, "Hirshfeld_charge_e": 0.12}, {"part": "CO", "count": 2, "distances_Å": {"Ru–C": 1.853}, "Hirshfeld_charge_e": 0.14}], "angles_degrees": {"C–Ru–C": [89], "C–Ru–I": [95]}, "zero_point_energy_eV": 0.492, "harmonic_wavenumbers_cm⁻¹": "71 83 112 268 408 429 454 491 500 635 2223 2263", "atoms_Å": "Ru 0.000 0.000 0.000; I -0.086 2.120 -1.262; C -0.542 0.746 1.607; O -0.855 1.250 2.564; C 1.761 0.207 0.539; O 2.825 0.389 0.855"}}, {"species": "RuI(CO)2⁻", "spin": "singlet", "spins_relaxed": ["singlet", "triplet"], "starts_relaxed": {"by the learned potential": 22, "by DFT": 13}, "in_ωB97X-D3(BJ)": {"parts": [{"part": "Ru", "count": 1, "Hirshfeld_charge_e": 0.0}, {"part": "I", "count": 1, "distances_Å": {"Ru–I": 2.638}, "Hirshfeld_charge_e": -0.45}, {"part": "CO", "count": 2, "distances_Å": {"Ru–C": 1.79}, "Hirshfeld_charge_e": -0.28}], "angles_degrees": {"C–Ru–C": [83], "C–Ru–I": [135, 142]}, "zero_point_energy_eV": 0.472, "harmonic_wavenumbers_cm⁻¹": "22 70 107 186 423 444 503 580 588 728 1935 2026", "atoms_Å": "Ru 0.000 0.000 0.000; I -0.562 0.885 -2.421; C -0.695 -0.159 1.641; O -1.176 -0.245 2.699; C 1.421 -0.771 0.752; O 2.367 -1.272 1.213"}}], "notes_on_the_results": {"doubts": ["ωB97M-V is 0.38 eV from CCSD(T) for the adiabatic electron affinity, so the main value is unsure.", "The spin–orbit shift, which is only rough for a transition metal's ions, is 0.48 eV for e⁻ + RuI(CO)2 → Ru(CO)2 + I⁺ + 2 e⁻.", "The methods disagree on the spin of RuI(CO): the doublet is lower in B2GP-PLYP-D3(BJ), by up to 0.02 eV. The relaxed RuI(CO) is taken as the quartet in every method."]}, "run_times": ["ωB97X-D3(BJ) relaxations of a neutral species, with its vibrations, and its single points in four functionals and with spin–orbit coupling, and its ions at that structure, its Hartree–Fock orbitals and its dipole in small fields, in PySCF (6 atoms): 1,487 s on 8 vCPUs (Intel Xeon).", "CCSD(T) in a quadruple-zeta basis, in PySCF, 18 runs (4 to 6 atoms): 101 to 1,875 s each on 16 vCPUs (AMD EPYC, Intel Xeon).", "search over the ions' shapes, conformers and spins, with the learned potential OrbMol-v2, 3 runs (4 to 6 atoms): 17 to 33 s each on 4 vCPUs (AMD EPYC, Intel Xeon).", "ωB97X-D3(BJ) relaxations of a cation, with its vibrations, and its single points in four functionals and with spin–orbit coupling, in PySCF (6 atoms): 1,705 s on 8 vCPUs (AMD EPYC).", "ωB97X-D3(BJ) relaxations of an anion, with its vibrations, and its single points in four functionals and with spin–orbit coupling, in PySCF (6 atoms): 1,219 s on 8 vCPUs (AMD EPYC).", "ωB97X-D3(BJ) relaxations of a neutral species, with its vibrations, and its single points in four functionals and with spin–orbit coupling, and its ions at that structure, its Hartree–Fock orbitals and its dipole in small fields, in PySCF, 4 runs (1 to 5 atoms): 21 to 1,315 s each on 4 vCPUs (AMD EPYC, Intel Xeon).", "ωB97X-D3(BJ) relaxations of a cation, with its vibrations, and its single points in four functionals and with spin–orbit coupling, in PySCF, 4 runs (1 to 5 atoms): 26 to 1,329 s each on 4 vCPUs (AMD EPYC).", "ωB97X-D3(BJ) relaxations of an anion, with its vibrations, and its single points in four functionals and with spin–orbit coupling, in PySCF, 3 runs (1 to 5 atoms): 39 to 1,019 s each on 4 vCPUs (AMD EPYC).", "CCSD(T) in a quadruple-zeta basis, in PySCF, 5 runs (1 to 2 atoms): 7 to 45 s each on 4 vCPUs (AMD EPYC).", "search over shapes, conformers and spins, with the learned potential OrbMol-v2 (4 atoms): 21 s on 4 vCPUs (AMD EPYC).", "ωB97X-D3(BJ) relaxations of an anion, in PySCF (2 atoms): 14 s on 4 vCPUs (AMD EPYC)."]}